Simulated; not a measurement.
{"formula": "TiRuP", "space_group": "P-62m", "property": "relaxed structure and formation energy", "method": {"name": "r²SCAN", "program": "dft", "known_error": "On compounds other than oxides and halides in our tests, it missed measured formation enthalpies by 0.06 eV per atom and volumes by 1.6% on average. Its competing phases and elements may have used any of our builds. Put on one zero, their energies agreed within 0.13 meV per atom in nine of ten, but about one magnetic run in fifty ended in another state."}, "notes": ["A learned potential took the relaxation's first steps, and DFT finished it. No distortion of lower symmetry was looked for, except any that an order of spins or orbitals brings, so the crystal may be unstable against one.", "The hull is built from a list of measured and predicted phases of these elements, in the same method. Most of those were relaxed by a learned potential and then loosely by DFT, which in a few left the potential's cell as it was.", "In our tests the cohesive energies of 22 transition metals missed by 0.4 eV per atom on average, and a compound carries its elements' errors in proportion.", "The states at the Fermi level are averaged over about 0.1 eV.", "A label such as P1 counts that element's sites, in the structure's order.", "The formation energy is relative to ω-Ti (lower in r²SCAN than its usual form), hcp Ru and black P (measured enthalpies usually start from red P or else from white P, which lies higher).", "A real form can lie above another if it is made at high pressure or temperature. DFT can also misrank two forms, as r²SCAN puts rutile above anatase, and hcp Co above bcc."], "structure": {"cell": {"a": 6.223, "c": 3.663}, "sites": [["Ti", "3f", 0.4173, 0, 0], ["Ru", "3g", 0.7489, 0, 0.5], ["P", "1a", 0, 0, 0], ["P", "2d", "1/3", "2/3", 0.5]], "relaxed_in": "r²SCAN", "before_relaxation": {"source": "a calculated one from the Materials Project", "space_group": "P-62m", "cell": {"a": 6.233, "c": 3.656}, "sites": [["Ti", "3f", 0.4164, 0, 0], ["Ru", "3g", 0.7491, 0, 0.5], ["P", "1a", 0, 0, 0], ["P", "2d", "1/3", "2/3", 0.5]]}}, "values": {"formation_energy_eV_per_atom": -1.099, "energy_above_hull_meV_per_atom": 12, "cohesive_energy_eV_per_atom": 5.89, "band_gap_eV": 0.0, "states_at_fermi_level_per_eV_per_atom": 0.9, "unenhanced_sommerfeld_coefficient_mJ_per_K2_per_mol_of_atoms": 2.13, "density_g_per_cm3": 7.29, "volume_Å3_per_atom": 13.65, "magnetic_order": "none", "dimensions_of_bonding": 3, "is_polar": false, "nearest_neighbours_Å": {"Ru–P": 2.37, "Ti–P": 2.6}, "neighbours": {"Ti": "5 P (1 at 2.60 and 4 at 2.62 Å), 6 Ru (2 at 2.76 and 4 at 2.91 Å) and 4 Ti at 3.24 Å", "Ru": "4 P (2 at 2.37 and 2 at 2.41 Å), 2 Ru at 2.71 Å and 6 Ti (2 at 2.76 and 4 at 2.91 Å) [RuP₄ tetrahedron, angles 98 to 115°]", "P1": "6 Ru at 2.41 Å and 3 Ti at 2.60 Å [PRu₆Ti₃ tricapped trigonal prism]", "P2": "3 Ru at 2.37 Å and 6 Ti at 2.62 Å [PRu₃Ti₆ tricapped trigonal prism]"}, "lowest_mixture_of_other_formulas": [{"formula": "Ti3Ru5P4", "space_group": "Pm", "share_of_atoms": 0.667, "formation_energy_eV_per_atom": -0.973, "structure_is_by_analogy": true}, {"formula": "TiP", "space_group": "P6_3/mmc", "share_of_atoms": 0.222, "formation_energy_eV_per_atom": -1.314, "structure_is_from": "the Materials Project"}, {"formula": "TiRu", "space_group": "Pm-3m", "share_of_atoms": 0.111, "formation_energy_eV_per_atom": -0.839, "structure_is_from": "the Materials Project"}], "energy_above_that_mixture_meV_per_atom": -65}, "measured": ["The measured superconducting critical temperature is 1.33 K, the onset of the transition, by ac magnetic susceptibility, on an arc-melted polycrystal (Barz et al., Proceedings of the National Academy of Sciences of the United States of America, 1980).", "Measured: band gap 0 eV (C22 (Fe2P type), a metal, no gap)."], "notes_on_the_results": {"notes": ["Through its 5 P, Ti shares edges with 6 Ti and 6 Ru, and corners with 10 Ti (Ti–P–Ti 120 to 138°) and 6 Ru. Through its 4 P, Ru shares edges with 6 Ti and 2 Ru, and corners with 6 Ti and 10 Ru (Ru–P–Ru 99 to 142°).", "The crystal lies 12 meV per atom above another structure of this formula, one built by analogy with a form of TiFeP, in space group Pnma. That structure has a formation energy of −1.111 eV per atom and 13.7 Å³ per atom, and is listed with 12 atoms in its primitive cell. On its own mesh of k-points, that structure's gap is zero in r²SCAN.", "The relaxed crystal is itself among the listed phases, one from the Materials Project, and the Materials Project or the COD lists a sample in its space group.", "No lower state came from starting with parallel or opposed spins."]}, "run_times": {"relaxation_and_ground_state": ["r²SCAN single point, 11 runs: from 8 s (9 atoms, 360 k-points, light settings) to 30 s (9 atoms, 360 k-points, spin-polarised, light settings) on 4 vCPUs (AMD EPYC), summing to 3.5 min.", "r²SCAN single point, 5 runs (18 atoms, 180 k-points, spin-polarised, light settings): 8 to 19 s each on 16 vCPUs (AMD EPYC), summing to 77 s.", "r²SCAN relaxation (9 atoms, 360 k-points, 7 steps): 19 s on 4 vCPUs (AMD EPYC).", "r²SCAN single point with band energies (9 atoms, 539 k-points, bands at 180 k-points): 7 s on 16 vCPUs (AMD EPYC).", "Together these used 38 vCPU-minutes."]}}